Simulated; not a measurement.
{"series": "A free film of Hf0.5Zr0.5O2 with faces that come from the fluorite cube's {110}, 8 layers of cations thick, at its crystal's own lattice, with 3 × (H2O taken up) on each face of the cell", "what_changes": "the phase and its face", "about": "These values are gathered from the members' own records, and the series may have further members that aren't given here. A pair of members is compared in the methods that have both. The methods disagree on it if two put it in opposite orders, each by more than any stated margin, and it's otherwise too close to tell if one is within that margin. Signs are counted likewise. A percentage is null where the mean size is within the margin. Agreement between methods doesn't show that they're right.", "quantities": [{"quantity": "the mean surface energy of its two faces, against free H2O at 0 K, in J/m²", "methods_and_checks": ["Single points, in VASP unless another code is named, on r²SCAN+rVV10 structures that the learned potential PET-MAD searched, at 0 K with static nuclei. One-shot HSE06 is HSE06's energy and levels on r²SCAN+rVV10's orbitals, without self-consistency. r²SCAN+rVV10's adsorption energies of water, with no vibrations, against 10 heats measured on oxides' powders: 39% off on average (our mark is 25%), and 10 are too large in size; the changes between them are 59% off (mark 50%), and 26 of 33 go the right way. This missed our marks. r²SCAN+rVV10's adsorption energies of water and ammonia, with no vibrations, against 6 from thermal desorption off single faces of TiO2 and MgO: 24% off on average (our mark is 25%), and 5 are too large in size; the changes between them are 40% off (mark 50%), and 6 of 6 go the right way. This met our marks. r²SCAN+rVV10's surface energies with water, against 7 measured on powders: 62% off on average (our mark is 25%), and 0 are too large in size; the changes between them are 92% off (mark 50%), and 13 of 17 go the right way. This missed our marks. A search with twice the effort, from another seed, found a lower form, by over 0.02 J/m², in 3 of 34 films with an ending or moved ions that keep their phase. The largest gain was 0.09 J/m², or 8% of their mean surface energy. The records give the forms so found, but a film with no such start may have missed as much."], "members": [{"member": "monoclinic (P2₁/c), (-101)", "note": "The bare film that its change counts from lies on another cut of the crystal, so that change includes rearranging the film from one cut to the other.", "r²SCAN+rVV10": -0.282, "r²SCAN": -0.33, "PBEsol": -0.373, "LDA": -0.683, "one-shot HSE06": -0.217}, {"member": "monoclinic (P2₁/c), (011)", "r²SCAN+rVV10": -0.188, "r²SCAN": -0.235, "PBEsol": -0.259, "LDA": -0.538, "one-shot HSE06": -0.137}, {"member": "monoclinic (P2₁/c), (101)", "note": "The bare film that its change counts from lies on another cut of the crystal, so that change includes rearranging the film from one cut to the other.", "r²SCAN+rVV10": 0.064, "r²SCAN": -0.017, "PBEsol": -0.045, "LDA": -0.229, "one-shot HSE06": 0.034}, {"member": "monoclinic (P2₁/c), (110)", "r²SCAN+rVV10": -0.276, "r²SCAN": -0.318, "PBEsol": -0.361, "LDA": -0.647, "one-shot HSE06": -0.209}, {"member": "non-polar orthorhombic (Pbcn), (011)", "note": "The bare film that its change counts from lies on another cut of the crystal, so that change includes rearranging the film from one cut to the other.", "r²SCAN+rVV10": -0.158, "r²SCAN": -0.197, "PBEsol": -0.26, "LDA": -0.54, "one-shot HSE06": -0.089}, {"member": "non-polar orthorhombic (Pbcn), (101)", "note": "The bare film that its change counts from is only metastable, 0.20 J/m² over one that has left the phase, in r²SCAN+rVV10.", "r²SCAN+rVV10": -0.059, "r²SCAN": -0.112, "PBEsol": -0.148, "LDA": -0.377, "one-shot HSE06": -0.036}, {"member": "polar orthorhombic (Pca2₁), (011)", "note": "Its faces have over 11 μC/cm² of uncancelled charge. The bare film that its change counts from is only metastable, 0.35 J/m² over one that has left the phase, in r²SCAN+rVV10."}, {"member": "polar orthorhombic (Pca2₁), (101)", "note": "A film that we count as having left this phase is 0.30 J/m² lower in r²SCAN+rVV10. Its faces have over 11 μC/cm² of uncancelled charge. Any faces with which it leaves its phase are passed over, so its faces needn't be those that it has at other thicknesses. The bare film that its change counts from is only metastable, 0.21 J/m² over one that has left the phase, in r²SCAN+rVV10. Some of its molecules are on no cation, and its levels depend on how those are turned, so they aren't compared."}, {"member": "polar orthorhombic (Pca2₁), (110)", "r²SCAN+rVV10": -0.318, "r²SCAN": -0.369, "PBEsol": -0.414, "LDA": -0.722, "one-shot HSE06": -0.268}, {"member": "tetragonal (P4₂/nmc), (100)", "note": "A film that we count as having left this phase is 0.05 J/m² lower in r²SCAN+rVV10. The bare film that its change counts from is only metastable, 0.30 J/m² over one that has left the phase, in r²SCAN+rVV10. Some of its molecules are on no cation, and its levels depend on how those are turned, so they aren't compared.", "r²SCAN+rVV10": -0.162, "r²SCAN": -0.243, "PBEsol": -0.304, "LDA": -0.516, "one-shot HSE06": -0.182}, {"member": "tetragonal (P4₂/nmc), (112)", "note": "A film that we count as having left this phase is 0.27 J/m² lower in r²SCAN+rVV10. Any faces with which it leaves its phase are passed over, so its faces needn't be those that it has at other thicknesses. Some of its molecules are on no cation, and its levels depend on how those are turned, so they aren't compared.", "r²SCAN+rVV10": -0.238, "r²SCAN": -0.331, "PBEsol": -0.328, "LDA": -0.512, "one-shot HSE06": -0.277}], "agreement": {"margin": 0.02, "all methods": {"on_each_member's_sign": {"agree": 8, "disagree": 1}, "on_each_pair's_order": {"agree": 26, "disagree": 6, "too_close_to_tell": 4}}, "r²SCAN against r²SCAN+rVV10": {"on_each_member's_sign": {"agree": 8, "disagree": 0, "too_close_to_tell": 1}, "on_each_pair's_order": {"agree": 31, "disagree": 0, "too_close_to_tell": 5}, "mean_difference": -0.0594, "mean_absolute_difference_as_percent_of_the_mean_size": 30.7, "mean_absolute_difference_in_changes_between_members_as_percent_of_their_mean_size": 16.2}, "PBEsol against r²SCAN+rVV10": {"on_each_member's_sign": {"agree": 8, "disagree": 1}, "on_each_pair's_order": {"agree": 32, "disagree": 1, "too_close_to_tell": 3}, "mean_difference": -0.0972, "mean_absolute_difference_as_percent_of_the_mean_size": 50.1, "mean_absolute_difference_in_changes_between_members_as_percent_of_their_mean_size": 15.5}, "LDA against r²SCAN+rVV10": {"on_each_member's_sign": {"agree": 8, "disagree": 1}, "on_each_pair's_order": {"agree": 30, "disagree": 2, "too_close_to_tell": 4}, "mean_difference": -0.35, "mean_absolute_difference_as_percent_of_the_mean_size": 180.3, "mean_absolute_difference_in_changes_between_members_as_percent_of_their_mean_size": 39.6}, "one-shot HSE06 against r²SCAN+rVV10": {"on_each_member's_sign": {"agree": 9, "disagree": 0}, "on_each_pair's_order": {"agree": 30, "disagree": 3, "too_close_to_tell": 3}, "mean_difference": 0.0262, "mean_absolute_difference_as_percent_of_the_mean_size": 23.7, "mean_absolute_difference_in_changes_between_members_as_percent_of_their_mean_size": 36.7}}}, {"quantity": "the film's energy over the compound's usual crystal, against free H2O at 0 K, in meV per cation", "methods_and_checks": ["Single points, in VASP unless another code is named, on r²SCAN+rVV10 structures that the learned potential PET-MAD searched, at 0 K with static nuclei. One-shot HSE06 is HSE06's energy and levels on r²SCAN+rVV10's orbitals, without self-consistency. r²SCAN+rVV10's adsorption energies of water, with no vibrations, against 10 heats measured on oxides' powders: 39% off on average (our mark is 25%), and 10 are too large in size; the changes between them are 59% off (mark 50%), and 26 of 33 go the right way. This missed our marks. r²SCAN+rVV10's adsorption energies of water and ammonia, with no vibrations, against 6 from thermal desorption off single faces of TiO2 and MgO: 24% off on average (our mark is 25%), and 5 are too large in size; the changes between them are 40% off (mark 50%), and 6 of 6 go the right way. This met our marks. r²SCAN+rVV10's surface energies with water, against 7 measured on powders: 62% off on average (our mark is 25%), and 0 are too large in size; the changes between them are 92% off (mark 50%), and 13 of 17 go the right way. This missed our marks. A search with twice the effort, from another seed, found a lower form, by over 0.02 J/m², in 3 of 34 films with an ending or moved ions that keep their phase. The largest gain was 0.09 J/m², or 8% of their mean surface energy. The records give the forms so found, but a film with no such start may have missed as much."], "members": [{"member": "monoclinic (P2₁/c), (-101)", "note": "The bare film that its change counts from lies on another cut of the crystal, so that change includes rearranging the film from one cut to the other.", "r²SCAN+rVV10": -77.2, "r²SCAN": -90.2, "PBEsol": -102.0, "LDA": -186.6, "one-shot HSE06": -59.4}, {"member": "monoclinic (P2₁/c), (011)", "r²SCAN+rVV10": -55.0, "r²SCAN": -69.0, "PBEsol": -76.0, "LDA": -157.8, "one-shot HSE06": -40.1}, {"member": "monoclinic (P2₁/c), (101)", "note": "The bare film that its change counts from lies on another cut of the crystal, so that change includes rearranging the film from one cut to the other.", "r²SCAN+rVV10": 20.5, "r²SCAN": -5.5, "PBEsol": -14.6, "LDA": -73.6, "one-shot HSE06": 10.8}, {"member": "monoclinic (P2₁/c), (110)", "r²SCAN+rVV10": -81.8, "r²SCAN": -94.6, "PBEsol": -107.5, "LDA": -192.6, "one-shot HSE06": -62.2}, {"member": "non-polar orthorhombic (Pbcn), (011)", "note": "The bare film that its change counts from lies on another cut of the crystal, so that change includes rearranging the film from one cut to the other.", "r²SCAN+rVV10": 84.8, "r²SCAN": 48.8, "PBEsol": 68.6, "LDA": 33.4, "one-shot HSE06": 55.5}, {"member": "non-polar orthorhombic (Pbcn), (101)", "note": "The bare film that its change counts from is only metastable, 0.20 J/m² over one that has left the phase, in r²SCAN+rVV10.", "r²SCAN+rVV10": 113.0, "r²SCAN": 71.5, "PBEsol": 98.9, "LDA": 74.0, "one-shot HSE06": 70.8}, {"member": "polar orthorhombic (Pca2₁), (011)", "note": "Its faces have over 11 μC/cm² of uncancelled charge. The bare film that its change counts from is only metastable, 0.35 J/m² over one that has left the phase, in r²SCAN+rVV10.", "r²SCAN+rVV10": 55.2, "r²SCAN": 51.7, "PBEsol": 33.6, "LDA": -59.1, "one-shot HSE06": 86.3}, {"member": "polar orthorhombic (Pca2₁), (101)", "note": "A film that we count as having left this phase is 0.30 J/m² lower in r²SCAN+rVV10. Its faces have over 11 μC/cm² of uncancelled charge. Any faces with which it leaves its phase are passed over, so its faces needn't be those that it has at other thicknesses. The bare film that its change counts from is only metastable, 0.21 J/m² over one that has left the phase, in r²SCAN+rVV10. Some of its molecules are on no cation, and its levels depend on how those are turned, so they aren't compared.", "r²SCAN+rVV10": 53.0, "r²SCAN": 46.2, "PBEsol": 35.2, "LDA": -45.7, "one-shot HSE06": 76.5}, {"member": "polar orthorhombic (Pca2₁), (110)", "r²SCAN+rVV10": -52.0, "r²SCAN": -50.6, "PBEsol": -63.0, "LDA": -163.6, "one-shot HSE06": -10.1}, {"member": "tetragonal (P4₂/nmc), (100)", "note": "A film that we count as having left this phase is 0.05 J/m² lower in r²SCAN+rVV10. The bare film that its change counts from is only metastable, 0.30 J/m² over one that has left the phase, in r²SCAN+rVV10. Some of its molecules are on no cation, and its levels depend on how those are turned, so they aren't compared.", "r²SCAN+rVV10": 47.8, "r²SCAN": 43.3, "PBEsol": 18.7, "LDA": -64.7, "one-shot HSE06": 72.8}, {"member": "tetragonal (P4₂/nmc), (112)", "note": "A film that we count as having left this phase is 0.27 J/m² lower in r²SCAN+rVV10. Any faces with which it leaves its phase are passed over, so its faces needn't be those that it has at other thicknesses. Some of its molecules are on no cation, and its levels depend on how those are turned, so they aren't compared.", "r²SCAN+rVV10": 26.7, "r²SCAN": 19.3, "PBEsol": 12.7, "LDA": -61.9, "one-shot HSE06": 46.8}], "agreement": {"margin": 3.0, "all methods": {"on_each_member's_sign": {"agree": 6, "disagree": 5}, "on_each_pair's_order": {"agree": 43, "disagree": 7, "too_close_to_tell": 5}}, "r²SCAN against r²SCAN+rVV10": {"on_each_member's_sign": {"agree": 10, "disagree": 1}, "on_each_pair's_order": {"agree": 50, "disagree": 0, "too_close_to_tell": 5}, "mean_difference": -14.9, "mean_absolute_difference_as_percent_of_the_mean_size": 25.0, "mean_absolute_difference_in_changes_between_members_as_percent_of_their_mean_size": 19.6}, "PBEsol against r²SCAN+rVV10": {"on_each_member's_sign": {"agree": 10, "disagree": 1}, "on_each_pair's_order": {"agree": 53, "disagree": 0, "too_close_to_tell": 2}, "mean_difference": -20.9, "mean_absolute_difference_as_percent_of_the_mean_size": 34.5, "mean_absolute_difference_in_changes_between_members_as_percent_of_their_mean_size": 10.8}, "LDA against r²SCAN+rVV10": {"on_each_member's_sign": {"agree": 6, "disagree": 5}, "on_each_pair's_order": {"agree": 51, "disagree": 0, "too_close_to_tell": 4}, "mean_difference": -93.9, "mean_absolute_difference_as_percent_of_the_mean_size": 154.9, "mean_absolute_difference_in_changes_between_members_as_percent_of_their_mean_size": 33.5}, "one-shot HSE06 against r²SCAN+rVV10": {"on_each_member's_sign": {"agree": 11, "disagree": 0}, "on_each_pair's_order": {"agree": 46, "disagree": 5, "too_close_to_tell": 4}, "mean_difference": 10.2, "mean_absolute_difference_as_percent_of_the_mean_size": 41.2, "mean_absolute_difference_in_changes_between_members_as_percent_of_their_mean_size": 35.9}}}, {"quantity": "the film's gap, in eV", "methods_and_checks": ["Single points, in VASP unless another code is named, on r²SCAN+rVV10 structures that the learned potential PET-MAD searched, at 0 K with static nuclei. One-shot HSE06 is HSE06's energy and levels on r²SCAN+rVV10's orbitals, without self-consistency. The crystals' ionisation energies in HSE06, one-shot or self-consistent, against 9 from photoemission on oxides and GaN: 7% off on average (our mark is 10%), and 3 are too large in size; the changes between them are 71% off (mark 50%), and 24 of 27 go the right way. This missed our marks. A search with twice the effort, from another seed, found a lower form, by over 0.02 J/m², in 3 of 34 films with an ending or moved ions that keep their phase. The largest gain was 0.09 J/m², or 8% of their mean surface energy. The records give the forms so found, but a film with no such start may have missed as much. With hydrogen on the faces, the levels depend on which of several nearly tied arrangements is lowest. In 33 of our first 94 watered films with several forms, those within 0.1 eV of each other differed by over 0.5 eV in the vacuum's step, and by up to 1.9 eV, or 30% of an ionisation energy. One-shot gaps are wider than self-consistent ones by 10% in TiO2, 32% in CeO2, and within 5% of them in our other compounds that had both."], "members": [{"member": "monoclinic (P2₁/c), (-101)", "note": "The bare film that its change counts from lies on another cut of the crystal, so that change includes rearranging the film from one cut to the other.", "r²SCAN+rVV10": 4.4, "one-shot HSE06": 5.59}, {"member": "monoclinic (P2₁/c), (011)", "r²SCAN+rVV10": 4.43, "one-shot HSE06": 5.63}, {"member": "monoclinic (P2₁/c), (101)", "note": "The bare film that its change counts from lies on another cut of the crystal, so that change includes rearranging the film from one cut to the other.", "r²SCAN+rVV10": 4.55, "one-shot HSE06": 5.74}, {"member": "monoclinic (P2₁/c), (110)", "r²SCAN+rVV10": 4.49, "one-shot HSE06": 5.69}, {"member": "non-polar orthorhombic (Pbcn), (011)", "note": "The bare film that its change counts from lies on another cut of the crystal, so that change includes rearranging the film from one cut to the other.", "r²SCAN+rVV10": 4.83, "one-shot HSE06": 6.09}, {"member": "non-polar orthorhombic (Pbcn), (101)", "note": "The bare film that its change counts from is only metastable, 0.20 J/m² over one that has left the phase, in r²SCAN+rVV10.", "r²SCAN+rVV10": 5.01, "one-shot HSE06": 6.27}, {"member": "polar orthorhombic (Pca2₁), (011)", "note": "Its faces have over 11 μC/cm² of uncancelled charge. The bare film that its change counts from is only metastable, 0.35 J/m² over one that has left the phase, in r²SCAN+rVV10.", "r²SCAN+rVV10": 3.02, "one-shot HSE06": 4.28}, {"member": "polar orthorhombic (Pca2₁), (101)", "note": "A film that we count as having left this phase is 0.30 J/m² lower in r²SCAN+rVV10. Its faces have over 11 μC/cm² of uncancelled charge. Any faces with which it leaves its phase are passed over, so its faces needn't be those that it has at other thicknesses. The bare film that its change counts from is only metastable, 0.21 J/m² over one that has left the phase, in r²SCAN+rVV10. Some of its molecules are on no cation, and its levels depend on how those are turned, so they aren't compared."}, {"member": "polar orthorhombic (Pca2₁), (110)", "r²SCAN+rVV10": 4.72, "one-shot HSE06": 5.96}, {"member": "tetragonal (P4₂/nmc), (100)", "note": "A film that we count as having left this phase is 0.05 J/m² lower in r²SCAN+rVV10. The bare film that its change counts from is only metastable, 0.30 J/m² over one that has left the phase, in r²SCAN+rVV10. Some of its molecules are on no cation, and its levels depend on how those are turned, so they aren't compared."}, {"member": "tetragonal (P4₂/nmc), (112)", "note": "A film that we count as having left this phase is 0.27 J/m² lower in r²SCAN+rVV10. Any faces with which it leaves its phase are passed over, so its faces needn't be those that it has at other thicknesses. Some of its molecules are on no cation, and its levels depend on how those are turned, so they aren't compared."}], "agreement": {"margin": 0.05, "one-shot HSE06 against r²SCAN+rVV10": {"on_each_member's_sign": {"agree": 8, "disagree": 0}, "on_each_pair's_order": {"agree": 26, "disagree": 0, "too_close_to_tell": 2}, "mean_difference": 1.23, "mean_absolute_difference_as_percent_of_the_mean_size": 27.6, "mean_absolute_difference_in_changes_between_members_as_percent_of_their_mean_size": 6.2}}}, {"quantity": "the crystal's ionisation energy through the film's faces, as their mean, in eV", "methods_and_checks": ["Single points, in VASP unless another code is named, on r²SCAN+rVV10 structures that the learned potential PET-MAD searched, at 0 K with static nuclei. One-shot HSE06 is HSE06's energy and levels on r²SCAN+rVV10's orbitals, without self-consistency. The crystals' ionisation energies in HSE06, one-shot or self-consistent, against 9 from photoemission on oxides and GaN: 7% off on average (our mark is 10%), and 3 are too large in size; the changes between them are 71% off (mark 50%), and 24 of 27 go the right way. This missed our marks. A search with twice the effort, from another seed, found a lower form, by over 0.02 J/m², in 3 of 34 films with an ending or moved ions that keep their phase. The largest gain was 0.09 J/m², or 8% of their mean surface energy. The records give the forms so found, but a film with no such start may have missed as much. With hydrogen on the faces, the levels depend on which of several nearly tied arrangements is lowest. In 33 of our first 94 watered films with several forms, those within 0.1 eV of each other differed by over 0.5 eV in the vacuum's step, and by up to 1.9 eV, or 30% of an ionisation energy. One-shot gaps are wider than self-consistent ones by 10% in TiO2, 32% in CeO2, and within 5% of them in our other compounds that had both."], "members": [{"member": "monoclinic (P2₁/c), (-101)", "note": "The bare film that its change counts from lies on another cut of the crystal, so that change includes rearranging the film from one cut to the other.", "r²SCAN+rVV10": 6.36, "one-shot HSE06": 7.09}, {"member": "monoclinic (P2₁/c), (011)", "r²SCAN+rVV10": 5.94, "one-shot HSE06": 6.67}, {"member": "monoclinic (P2₁/c), (101)", "note": "The bare film that its change counts from lies on another cut of the crystal, so that change includes rearranging the film from one cut to the other.", "r²SCAN+rVV10": 6.13, "one-shot HSE06": 6.86}, {"member": "monoclinic (P2₁/c), (110)", "r²SCAN+rVV10": 6.17, "one-shot HSE06": 6.9}, {"member": "non-polar orthorhombic (Pbcn), (011)", "note": "The bare film that its change counts from lies on another cut of the crystal, so that change includes rearranging the film from one cut to the other.", "r²SCAN+rVV10": 7.42, "one-shot HSE06": 8.18}, {"member": "non-polar orthorhombic (Pbcn), (101)", "note": "The bare film that its change counts from is only metastable, 0.20 J/m² over one that has left the phase, in r²SCAN+rVV10.", "r²SCAN+rVV10": 6.34, "one-shot HSE06": 7.1}, {"member": "polar orthorhombic (Pca2₁), (011)", "note": "Its faces have over 11 μC/cm² of uncancelled charge. The bare film that its change counts from is only metastable, 0.35 J/m² over one that has left the phase, in r²SCAN+rVV10."}, {"member": "polar orthorhombic (Pca2₁), (101)", "note": "A film that we count as having left this phase is 0.30 J/m² lower in r²SCAN+rVV10. Its faces have over 11 μC/cm² of uncancelled charge. Any faces with which it leaves its phase are passed over, so its faces needn't be those that it has at other thicknesses. The bare film that its change counts from is only metastable, 0.21 J/m² over one that has left the phase, in r²SCAN+rVV10. Some of its molecules are on no cation, and its levels depend on how those are turned, so they aren't compared."}, {"member": "polar orthorhombic (Pca2₁), (110)", "r²SCAN+rVV10": 5.85, "one-shot HSE06": 6.6}, {"member": "tetragonal (P4₂/nmc), (100)", "note": "A film that we count as having left this phase is 0.05 J/m² lower in r²SCAN+rVV10. The bare film that its change counts from is only metastable, 0.30 J/m² over one that has left the phase, in r²SCAN+rVV10. Some of its molecules are on no cation, and its levels depend on how those are turned, so they aren't compared."}, {"member": "tetragonal (P4₂/nmc), (112)", "note": "A film that we count as having left this phase is 0.27 J/m² lower in r²SCAN+rVV10. Any faces with which it leaves its phase are passed over, so its faces needn't be those that it has at other thicknesses. Some of its molecules are on no cation, and its levels depend on how those are turned, so they aren't compared."}], "agreement": {"margin": 0.05, "one-shot HSE06 against r²SCAN+rVV10": {"on_each_member's_sign": {"agree": 7, "disagree": 0}, "on_each_pair's_order": {"agree": 19, "disagree": 0, "too_close_to_tell": 2}, "mean_difference": 0.741, "mean_absolute_difference_as_percent_of_the_mean_size": 11.7, "mean_absolute_difference_in_changes_between_members_as_percent_of_their_mean_size": 3.0}}}, {"quantity": "the energy of the change from the bare film, against free H2O at 0 K, in eV for each (H2O taken up)", "methods_and_checks": ["Single points, in VASP unless another code is named, on r²SCAN+rVV10 structures that the learned potential PET-MAD searched, at 0 K with static nuclei. One-shot HSE06 is HSE06's energy and levels on r²SCAN+rVV10's orbitals, without self-consistency. r²SCAN+rVV10's adsorption energies of water, with no vibrations, against 10 heats measured on oxides' powders: 39% off on average (our mark is 25%), and 10 are too large in size; the changes between them are 59% off (mark 50%), and 26 of 33 go the right way. This missed our marks. r²SCAN+rVV10's adsorption energies of water and ammonia, with no vibrations, against 6 from thermal desorption off single faces of TiO2 and MgO: 24% off on average (our mark is 25%), and 5 are too large in size; the changes between them are 40% off (mark 50%), and 6 of 6 go the right way. This met our marks. r²SCAN+rVV10's surface energies with water, against 7 measured on powders: 62% off on average (our mark is 25%), and 0 are too large in size; the changes between them are 92% off (mark 50%), and 13 of 17 go the right way. This missed our marks. A search with twice the effort, from another seed, found a lower form, by over 0.02 J/m², in 3 of 34 films with an ending or moved ions that keep their phase. The largest gain was 0.09 J/m², or 8% of their mean surface energy. The records give the forms so found, but a film with no such start may have missed as much."], "members": [{"member": "monoclinic (P2₁/c), (-101)", "note": "The bare film that its change counts from lies on another cut of the crystal, so that change includes rearranging the film from one cut to the other.", "r²SCAN+rVV10": -1.464, "r²SCAN": -1.354, "PBEsol": -1.295, "LDA": -1.648, "one-shot HSE06": -1.189}, {"member": "monoclinic (P2₁/c), (011)", "r²SCAN+rVV10": -1.623, "r²SCAN": -1.487, "PBEsol": -1.422, "LDA": -1.795, "one-shot HSE06": -1.317}, {"member": "monoclinic (P2₁/c), (101)", "note": "The bare film that its change counts from lies on another cut of the crystal, so that change includes rearranging the film from one cut to the other.", "r²SCAN+rVV10": -1.665, "r²SCAN": -1.528, "PBEsol": -1.473, "LDA": -1.838, "one-shot HSE06": -1.366}, {"member": "monoclinic (P2₁/c), (110)", "r²SCAN+rVV10": -1.653, "r²SCAN": -1.505, "PBEsol": -1.44, "LDA": -1.817, "one-shot HSE06": -1.313}, {"member": "non-polar orthorhombic (Pbcn), (011)", "note": "The bare film that its change counts from lies on another cut of the crystal, so that change includes rearranging the film from one cut to the other.", "r²SCAN+rVV10": -1.67, "r²SCAN": -1.534, "PBEsol": -1.466, "LDA": -1.838, "one-shot HSE06": -1.345}, {"member": "non-polar orthorhombic (Pbcn), (101)", "note": "The bare film that its change counts from is only metastable, 0.20 J/m² over one that has left the phase, in r²SCAN+rVV10.", "r²SCAN+rVV10": -1.558, "r²SCAN": -1.441, "PBEsol": -1.34, "LDA": -1.682, "one-shot HSE06": -1.327}, {"member": "polar orthorhombic (Pca2₁), (011)", "note": "Its faces have over 11 μC/cm² of uncancelled charge. The bare film that its change counts from is only metastable, 0.35 J/m² over one that has left the phase, in r²SCAN+rVV10.", "r²SCAN+rVV10": -1.543, "r²SCAN": -1.394, "PBEsol": -1.346, "LDA": -1.738, "one-shot HSE06": -1.222}, {"member": "polar orthorhombic (Pca2₁), (101)", "note": "A film that we count as having left this phase is 0.30 J/m² lower in r²SCAN+rVV10. Its faces have over 11 μC/cm² of uncancelled charge. Any faces with which it leaves its phase are passed over, so its faces needn't be those that it has at other thicknesses. The bare film that its change counts from is only metastable, 0.21 J/m² over one that has left the phase, in r²SCAN+rVV10. Some of its molecules are on no cation, and its levels depend on how those are turned, so they aren't compared.", "r²SCAN+rVV10": -1.652, "r²SCAN": -1.516, "PBEsol": -1.456, "LDA": -1.811, "one-shot HSE06": -1.353}, {"member": "polar orthorhombic (Pca2₁), (110)", "r²SCAN+rVV10": -1.747, "r²SCAN": -1.602, "PBEsol": -1.535, "LDA": -1.92, "one-shot HSE06": -1.424}, {"member": "tetragonal (P4₂/nmc), (100)", "note": "A film that we count as having left this phase is 0.05 J/m² lower in r²SCAN+rVV10. The bare film that its change counts from is only metastable, 0.30 J/m² over one that has left the phase, in r²SCAN+rVV10. Some of its molecules are on no cation, and its levels depend on how those are turned, so they aren't compared.", "r²SCAN+rVV10": -1.592, "r²SCAN": -1.458, "PBEsol": -1.431, "LDA": -1.812, "one-shot HSE06": -1.332}], "agreement": {"margin": 0.03, "all methods": {"on_each_member's_sign": {"agree": 10, "disagree": 0}, "on_each_pair's_order": {"agree": 25, "disagree": 1, "too_close_to_tell": 19}}, "r²SCAN against r²SCAN+rVV10": {"on_each_member's_sign": {"agree": 10, "disagree": 0}, "on_each_pair's_order": {"agree": 34, "disagree": 0, "too_close_to_tell": 11}, "mean_difference": 0.135, "mean_absolute_difference_as_percent_of_the_mean_size": 8.3, "mean_absolute_difference_in_changes_between_members_as_percent_of_their_mean_size": 15.0}, "PBEsol against r²SCAN+rVV10": {"on_each_member's_sign": {"agree": 10, "disagree": 0}, "on_each_pair's_order": {"agree": 33, "disagree": 0, "too_close_to_tell": 12}, "mean_difference": 0.196, "mean_absolute_difference_as_percent_of_the_mean_size": 12.1, "mean_absolute_difference_in_changes_between_members_as_percent_of_their_mean_size": 22.7}, "LDA against r²SCAN+rVV10": {"on_each_member's_sign": {"agree": 10, "disagree": 0}, "on_each_pair's_order": {"agree": 31, "disagree": 0, "too_close_to_tell": 14}, "mean_difference": -0.173, "mean_absolute_difference_as_percent_of_the_mean_size": 10.7, "mean_absolute_difference_in_changes_between_members_as_percent_of_their_mean_size": 29.5}, "one-shot HSE06 against r²SCAN+rVV10": {"on_each_member's_sign": {"agree": 10, "disagree": 0}, "on_each_pair's_order": {"agree": 26, "disagree": 0, "too_close_to_tell": 19}, "mean_difference": 0.298, "mean_absolute_difference_as_percent_of_the_mean_size": 18.4, "mean_absolute_difference_in_changes_between_members_as_percent_of_their_mean_size": 41.8}}}, {"quantity": "the mean surface stress, in N/m", "methods_and_checks": ["Single points, in VASP unless another code is named, on r²SCAN+rVV10 structures that the learned potential PET-MAD searched, at 0 K with static nuclei. One-shot HSE06 is HSE06's energy and levels on r²SCAN+rVV10's orbitals, without self-consistency. It hasn't been checked against measurements. A search with twice the effort, from another seed, found a lower form, by over 0.02 J/m², in 3 of 34 films with an ending or moved ions that keep their phase. The largest gain was 0.09 J/m², or 8% of their mean surface energy. The records give the forms so found, but a film with no such start may have missed as much."], "members": [{"member": "monoclinic (P2₁/c), (-101)", "note": "The bare film that its change counts from lies on another cut of the crystal, so that change includes rearranging the film from one cut to the other.", "r²SCAN+rVV10": 0.44}, {"member": "monoclinic (P2₁/c), (011)", "r²SCAN+rVV10": 0.07}, {"member": "monoclinic (P2₁/c), (101)", "note": "The bare film that its change counts from lies on another cut of the crystal, so that change includes rearranging the film from one cut to the other.", "r²SCAN+rVV10": -0.12}, {"member": "monoclinic (P2₁/c), (110)", "r²SCAN+rVV10": 0.54}, {"member": "non-polar orthorhombic (Pbcn), (011)", "note": "The bare film that its change counts from lies on another cut of the crystal, so that change includes rearranging the film from one cut to the other.", "r²SCAN+rVV10": 0.77}, {"member": "non-polar orthorhombic (Pbcn), (101)", "note": "The bare film that its change counts from is only metastable, 0.20 J/m² over one that has left the phase, in r²SCAN+rVV10.", "r²SCAN+rVV10": 0.44}, {"member": "polar orthorhombic (Pca2₁), (011)", "note": "Its faces have over 11 μC/cm² of uncancelled charge. The bare film that its change counts from is only metastable, 0.35 J/m² over one that has left the phase, in r²SCAN+rVV10."}, {"member": "polar orthorhombic (Pca2₁), (101)", "note": "A film that we count as having left this phase is 0.30 J/m² lower in r²SCAN+rVV10. Its faces have over 11 μC/cm² of uncancelled charge. Any faces with which it leaves its phase are passed over, so its faces needn't be those that it has at other thicknesses. The bare film that its change counts from is only metastable, 0.21 J/m² over one that has left the phase, in r²SCAN+rVV10. Some of its molecules are on no cation, and its levels depend on how those are turned, so they aren't compared."}, {"member": "polar orthorhombic (Pca2₁), (110)", "r²SCAN+rVV10": -0.63}, {"member": "tetragonal (P4₂/nmc), (100)", "note": "A film that we count as having left this phase is 0.05 J/m² lower in r²SCAN+rVV10. The bare film that its change counts from is only metastable, 0.30 J/m² over one that has left the phase, in r²SCAN+rVV10. Some of its molecules are on no cation, and its levels depend on how those are turned, so they aren't compared.", "r²SCAN+rVV10": 0.82}, {"member": "tetragonal (P4₂/nmc), (112)", "note": "A film that we count as having left this phase is 0.27 J/m² lower in r²SCAN+rVV10. Any faces with which it leaves its phase are passed over, so its faces needn't be those that it has at other thicknesses. Some of its molecules are on no cation, and its levels depend on how those are turned, so they aren't compared.", "r²SCAN+rVV10": -0.14}]}, {"quantity": "the polar shift in the film's middle, as a percentage of the crystal's", "methods_and_checks": ["Single points, in VASP unless another code is named, on r²SCAN+rVV10 structures that the learned potential PET-MAD searched, at 0 K with static nuclei. One-shot HSE06 is HSE06's energy and levels on r²SCAN+rVV10's orbitals, without self-consistency. It hasn't been checked against measurements. A search with twice the effort, from another seed, found a lower form, by over 0.02 J/m², in 3 of 34 films with an ending or moved ions that keep their phase. The largest gain was 0.09 J/m², or 8% of their mean surface energy. The records give the forms so found, but a film with no such start may have missed as much. With hydrogen on the faces, the levels depend on which of several nearly tied arrangements is lowest. In 33 of our first 94 watered films with several forms, those within 0.1 eV of each other differed by over 0.5 eV in the vacuum's step, and by up to 1.9 eV, or 30% of an ionisation energy."], "members": [{"member": "polar orthorhombic (Pca2₁), (011)", "note": "Its faces have over 11 μC/cm² of uncancelled charge. The bare film that its change counts from is only metastable, 0.35 J/m² over one that has left the phase, in r²SCAN+rVV10.", "r²SCAN+rVV10": 64.0}, {"member": "polar orthorhombic (Pca2₁), (101)", "note": "A film that we count as having left this phase is 0.30 J/m² lower in r²SCAN+rVV10. Its faces have over 11 μC/cm² of uncancelled charge. Any faces with which it leaves its phase are passed over, so its faces needn't be those that it has at other thicknesses. The bare film that its change counts from is only metastable, 0.21 J/m² over one that has left the phase, in r²SCAN+rVV10. Some of its molecules are on no cation, and its levels depend on how those are turned, so they aren't compared.", "r²SCAN+rVV10": 55.0}, {"member": "polar orthorhombic (Pca2₁), (110)", "r²SCAN+rVV10": 96.0}]}]}